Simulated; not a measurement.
{"formula": "Ag2Au2Sn", "space_group": "P4/mbm", "property": "relaxed structure and formation energy", "method": {"name": "r²SCAN", "program": "dft", "known_error": "On alloys and other crystals with few anions or none in our tests, it missed measured formation enthalpies by 0.05 eV per atom and volumes by 1.5% on average. Its competing phases and elements may have used any of our builds. Put on one zero, their energies agreed within 0.13 meV per atom in nine of ten, but about one magnetic run in fifty ended in another state."}, "notes": ["The values with spin–orbit coupling rest on a further run, with no atom moved. All the others leave it out.", "The hull is built from a list of measured and predicted phases of these elements, in the same method. Most of those were relaxed by a learned potential and then loosely by DFT, which in a few left the potential's cell as it was.", "In our tests the cohesive energies of 22 transition metals missed by 0.4 eV per atom on average, and a compound carries its elements' errors in proportion.", "The states at the Fermi level are averaged over about 0.1 eV.", "The formation energy is relative to fcc Ag, fcc Au and grey Sn.", "Our list of phases has no other structure of this formula, so none was compared.", "r²SCAN puts grey tin, the reference for Sn, about 0.1 eV per atom too far below white tin, the metal (against the real difference in Mehl et al., arXiv:2010.07168). So a metal's formation energy can be about 0.1 eV too high for each Sn atom, as our fit to measured intermetallics also finds, with a wide scatter. That changes its energy above the hull only where elemental Sn is a competing phase."], "values": {"formation_energy_eV_per_atom": -0.002, "energy_above_hull_meV_per_atom": 90, "cohesive_energy_eV_per_atom": 3.17, "band_gap_eV": 0.0, "states_at_fermi_level_per_eV_per_atom": 0.29, "unenhanced_sommerfeld_coefficient_mJ_per_K2_per_mol_of_atoms": 0.69, "density_g_per_cm3": 12.36, "volume_Å3_per_atom": 19.57, "magnetic_order": "none", "formation_energy_with_spin_orbit_eV_per_atom": 0.004, "band_gap_with_spin_orbit_eV": 0.0, "states_at_fermi_level_with_spin_orbit_per_eV_per_atom": 0.3, "dimensions_of_bonding": 3, "is_polar": false, "nearest_neighbours_Å": {"Ag–Au": 2.78, "Au–Sn": 2.88}, "neighbours": {"Ag": "6 Au (2 at 2.78 and 4 at 2.83 Å), 1 Ag at 3.30 Å and 4 Sn at 3.32 Å", "Au": "6 Ag (2 at 2.78 and 4 at 2.83 Å), 2 Sn at 2.88 Å and 1 Au at 2.94 Å", "Sn": "4 Au at 2.88 Å, 8 Ag at 3.32 Å and 2 Sn at 3.53 Å"}, "lowest_mixture_of_other_formulas": [{"formula": "AuSn", "space_group": "P6_3/mmc", "share_of_atoms": 0.4, "formation_energy_eV_per_atom": -0.13, "structure_is_from": "the Materials Project"}, {"formula": "Ag3Au", "space_group": "Pm-3m", "share_of_atoms": 0.32, "formation_energy_eV_per_atom": -0.059, "structure_is_from": "the Materials Project"}, {"formula": "Ag4Au3", "space_group": "Immm", "share_of_atoms": 0.28, "formation_energy_eV_per_atom": -0.074, "structure_is_from": "Alexandria"}], "energy_above_that_mixture_meV_per_atom": 90}, "structure": {"cell": {"a": 7.442, "c": 3.532}, "sites": [["Ag", "4g", 0.1566, 0.6566, 0], ["Au", "4h", 0.3603, 0.8603, 0.5], ["Sn", "2b", 0, 0, 0.5]], "relaxed_in": "r²SCAN", "before_relaxation": {"source": "a calculated one from the Alexandria database", "space_group": "P4/mbm", "cell": {"a": 7.505, "c": 3.576}, "sites": [["Ag", "4g", 0.1581, 0.6581, 0], ["Au", "4h", 0.3614, 0.8614, 0.5], ["Sn", "2b", 0, 0, 0.5]]}}, "notes_on_the_results": {"notes": ["DFT reaches this structure both by itself and after a learned potential has taken the relaxation's first steps. No distortion of lower symmetry was looked for, except any that an order of spins or orbitals brings, so the crystal may be unstable against one.", "No lower state came from starting with parallel or opposed spins.", "Its electrons could fill whole bands, but these overlap the next by at least 1.50 eV."]}, "run_times": {"relaxation_and_ground_state": ["The learned potential PET-MAD, first guess at the structure, which DFT may not use (10 atoms): 12 s on 4 vCPUs (Intel Xeon).", "r²SCAN single point, 9 runs (10 atoms): from 9 s (192 k-points, light settings) to 29 s (448 k-points) on 4 vCPUs (Intel Xeon), summing to 3.0 min.", "r²SCAN single point, 3 runs (20 atoms, spin-polarised, light settings): from 25 s to 39 s (both of those: 96 k-points) on 16 vCPUs (Intel Xeon), summing to 97 s.", "r²SCAN relaxation, 3 runs (10 atoms): from 16 s (72 k-points, 4 steps) to 35 s (180 k-points, 7 steps) on 4 vCPUs (Intel Xeon), summing to 69 s.", "r²SCAN single point with band energies (10 atoms, 216 k-points, bands at 138 k-points): 26 s on 16 vCPUs (Intel Xeon).", "r²SCAN single point with density of states (10 atoms, 108 k-points, 864-point k-mesh for the density of states): 20 s on 4 vCPUs (Intel Xeon).", "r²SCAN+SOC single point with density of states (10 atoms, 108 k-points, 864-point k-mesh for the density of states): 49 s on 16 vCPUs (Intel Xeon).", "Together these used 65 vCPU-minutes."]}}